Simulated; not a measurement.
{"formula": "LuCo3B2", "space_group": "P6/mmm", "property": "plasma frequency and Fermi velocity", "method": {"name": "r²SCAN", "program": "The DFT code and BoltzTraP2 26.3.1", "known_error": "In our tests on 28 metals, its plasma frequencies missed the measured ones by 13% in the median and were mostly too high, most of all in the magnets Fe and FeSn, at 1.7 and 2.6 times the measured."}, "notes": ["BoltzTraP2 interpolated the bands from 522 irreducible k-points. The sums over the Fermi surface are at 300 K, without spin–orbit coupling. The plasma frequency is Drude's, unscreened. All electrons are taken to have one mean free path λ, which isn't calculated. Correlations that make electrons heavier are left out.", "These are the figures of the magnetic order that is given, and can change much with that order.", "The remaining notes are on the crystal's structure and ground state.", "r²SCAN puts the magnetic metals Cr, Fe and Co too low in energy beside many of their compounds, so one that has been made can seem unstable, most of all where that element is among its competing phases.", "r²SCAN can give a metal moments that are too large, or that the real one lacks, and can choose the wrong order."], "values": {"plasma_frequency_eV": 3.49, "rms_fermi_velocity_1e5_m_per_s": 3.72, "resistivity_times_mean_free_path_1e-16_ohm_m2": 16.6, "lowest_plasma_frequency_eV": 2.7, "highest_plasma_frequency_eV": 4.69, "resistivity_times_mean_free_path_along_best_axis_1e-16_ohm_m2": 9.89, "resistivity_times_mean_free_path_along_worst_axis_1e-16_ohm_m2": 25.0, "spin_polarisation_of_current_percent": 20}, "structure": {"cell": {"a": 4.972, "c": 2.929}, "sites": [["Lu", "1a", 0, 0, 0], ["Co", "3g", 0.5, 0, 0.5], ["B", "2c", "1/3", "2/3", 0]], "relaxed_in": "r²SCAN", "starting_structure": "a measured one from the Crystallography Open Database"}, "ground_state": {"method": "r²SCAN", "program": "dft", "energy_above_hull_meV_per_atom": 7, "magnetic_order": "ferrimagnetic", "kind_of_order_is_decided_in_this_method": false}, "notes_on_the_results": {"notes": ["The plasma frequency is 2.70 eV in the ab plane and 4.69 along c, with a root mean square of 3.49.", "The resistivity times λ is 25.0 × 10⁻¹⁶ Ω m² in the ab plane and 9.89 along c, with a harmonic mean of 16.6.", "The mean plasma frequency is 2.70 eV for the majority spin and 2.21 eV for the minority spin, which add in squares. In these sums the two spins have 0.17 and 0.18 states per eV and atom, with root-mean-square velocities of 4.17 and 3.26 × 10⁵ m/s. With one relaxation time, the current's spin polarisation is 20%, in favour of the majority spin."]}, "run_times": {"this_property": ["r²SCAN single point with band energies, 3 runs (6 atoms, 1,700 k-points, spin-polarised): from 14 s (bands at 320 k-points) to 20 s (bands at 522 k-points) on 16 vCPUs (AMD EPYC), summing to 51 s.", "BoltzTraP2, band interpolation and Boltzmann transport, 2 runs (6 atoms, 9 bands): 7 s (198 irreducible k-points) and 7 s (522 irreducible k-points) on 4 vCPUs (AMD EPYC).", "Together these used 15 vCPU-minutes."]}}